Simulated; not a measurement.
{"formula": "Sn(SCN)2", "space_group": "P-1", "property": "infrared spectrum", "method": {"name": "r²SCAN+rVV10, from the harmonic vibrations at Γ and the Born charges, with the response to a field in r²SCAN", "program": "dft", "known_error": "In our tests of r²SCAN on 200 measured infrared and Raman lines of 41 crystals, half of the frequencies were within 1.6% and nine in ten within 7%, soft ones worst, but no intensity was compared with a measurement."}, "notes": ["By symmetry, the optical modes are 21Ag, seen in Raman spectra alone; and 18Au, seen in infrared spectra alone.", "Only a few kinds of bond are examined in naming a mode's motion, so it may also stretch others.", "The lines are at their harmonic, transverse frequencies. Stability away from Γ wasn't calculated. Intensities are areas, averaged over directions and for a mole of the formula as it's written. A relative one has the largest as 100, and is null where symmetry forbids the line. Only the main shares of the kinetic energy are given.", "The values leave out spin–orbit coupling.", "The remaining notes are on the crystal's structure and ground state.", "The gap in r²SCAN+rVV10 is typically 20 to 30% too narrow, by our tests."], "structure": {"cell": {"a": 4.824, "b": 5.678, "c": 10.234, "alpha": 100.25, "beta": 96.84, "gamma": 93.66}, "sites": [["Sn", "2i", 0.1782, 0.1993, 0.2446], ["C", "2i", 0.1845, 0.3991, 0.8719], ["C", "2i", 0.2027, 0.748, 0.4999], ["N", "2i", 0.0809, 0.7737, 0.5935], ["N", "2i", 0.1402, 0.5904, 0.8498], ["S", "2i", 0.2619, 0.1399, 0.9038], ["S", "2i", 0.3826, 0.7175, 0.3753]], "relaxed_in": "r²SCAN+rVV10", "starting_structure": "a measured one from the Crystallography Open Database"}, "values": {"infrared_active_lines": 18, "strongest_line_cm-1": 2098, "its_intensity_km_per_mol": 2921, "total_intensity_km_per_mol": 5640, "highest_polar_longitudinal_frequency_cm-1": 2182, "lines": [{"frequency_cm-1": 41, "symmetry": "Ag", "relative_intensity": null, "raman_active": true, "kinetic_energy": "Sn 83%"}, {"frequency_cm-1": 52, "symmetry": "Ag", "relative_intensity": null, "raman_active": true, "kinetic_energy": "Sn 62%, S 20%"}, {"frequency_cm-1": 56, "symmetry": "Au", "relative_intensity": 3, "raman_active": false, "kinetic_energy": "S 71%", "motion": "shifts SCN groups"}, {"frequency_cm-1": 72, "symmetry": "Ag", "relative_intensity": null, "raman_active": true, "kinetic_energy": "Sn 45%, S 34%"}, {"frequency_cm-1": 72, "symmetry": "Au", "relative_intensity": 5, "raman_active": false, "kinetic_energy": "Sn 33%, S 32%, N 21%", "motion": "shifts SCN groups"}, {"frequency_cm-1": 82, "symmetry": "Ag", "relative_intensity": null, "raman_active": true, "kinetic_energy": "S 39%, N 38%, C 17%", "motion": "shifts SCN groups"}, {"frequency_cm-1": 87, "symmetry": "Au", "relative_intensity": 3, "raman_active": false, "kinetic_energy": "N 35%, S 30%, Sn 23%"}, {"frequency_cm-1": 97, "symmetry": "Ag", "relative_intensity": null, "raman_active": true, "kinetic_energy": "S 50%, N 24%, Sn 22%", "motion": "turns SCN groups"}, {"frequency_cm-1": 102, "symmetry": "Ag", "relative_intensity": null, "raman_active": true, "kinetic_energy": "S 81%", "motion": "shifts SCN groups"}, {"frequency_cm-1": 107, "symmetry": "Au", "relative_intensity": 0, "raman_active": false, "kinetic_energy": "S 49%, N 44%", "motion": "turns SCN groups"}, {"frequency_cm-1": 117, "symmetry": "Ag", "relative_intensity": null, "raman_active": true, "kinetic_energy": "S 35%, N 34%, C 16%", "motion": "shifts SCN groups"}, {"frequency_cm-1": 123, "symmetry": "Au", "relative_intensity": 0, "raman_active": false, "kinetic_energy": "S 54%, N 22%, C 16%", "motion": "shifts SCN groups"}, {"frequency_cm-1": 145, "symmetry": "Ag", "relative_intensity": null, "raman_active": true, "kinetic_energy": "S 67%, N 16%", "motion": "shifts SCN groups"}, {"frequency_cm-1": 148, "symmetry": "Au", "relative_intensity": 1, "raman_active": false, "kinetic_energy": "S 43%, N 40%", "motion": "turns SCN groups"}, {"frequency_cm-1": 156, "symmetry": "Au", "relative_intensity": 1, "raman_active": false, "kinetic_energy": "S 63%, N 24%", "motion": "turns SCN groups"}, {"frequency_cm-1": 157, "symmetry": "Ag", "relative_intensity": null, "raman_active": true, "kinetic_energy": "S 79%"}, {"frequency_cm-1": 166, "symmetry": "Ag", "relative_intensity": null, "raman_active": true, "kinetic_energy": "N 69%, S 17%", "motion": "turns SCN groups"}, {"frequency_cm-1": 176, "symmetry": "Au", "relative_intensity": 0, "raman_active": false, "kinetic_energy": "N 71%, C 16%", "motion": "turns SCN groups"}, {"frequency_cm-1": 183, "symmetry": "Ag", "relative_intensity": null, "raman_active": true, "kinetic_energy": "N 72%, C 18%", "motion": "turns SCN groups"}, {"frequency_cm-1": 219, "symmetry": "Au", "relative_intensity": 7, "raman_active": false, "kinetic_energy": "S 43%, N 25%, Sn 20%"}, {"frequency_cm-1": 228, "symmetry": "Ag", "relative_intensity": null, "raman_active": true, "kinetic_energy": "S 46%, Sn 24%, N 17%", "motion": "shifts SCN groups"}, {"frequency_cm-1": 245, "symmetry": "Au", "relative_intensity": 6, "raman_active": false, "kinetic_energy": "N 35%, S 25%, Sn 20%"}, {"frequency_cm-1": 246, "symmetry": "Ag", "relative_intensity": null, "raman_active": true, "kinetic_energy": "N 42%, C 24%, S 19%"}, {"frequency_cm-1": 450, "symmetry": "Au", "relative_intensity": 0, "raman_active": false, "kinetic_energy": "C 76%, N 18%", "motion": "bends SCN groups"}, {"frequency_cm-1": 457, "symmetry": "Ag", "relative_intensity": null, "raman_active": true, "kinetic_energy": "C 76%, N 18%", "motion": "bends SCN groups"}, {"frequency_cm-1": 457, "symmetry": "Au", "relative_intensity": 0, "raman_active": false, "kinetic_energy": "C 76%, N 18%", "motion": "bends SCN groups"}, {"frequency_cm-1": 461, "symmetry": "Au", "relative_intensity": 0, "raman_active": false, "kinetic_energy": "C 74%, N 20%", "motion": "bends SCN groups"}, {"frequency_cm-1": 462, "symmetry": "Ag", "relative_intensity": null, "raman_active": true, "kinetic_energy": "C 77%, N 17%", "motion": "bends SCN groups"}, {"frequency_cm-1": 466, "symmetry": "Ag", "relative_intensity": null, "raman_active": true, "kinetic_energy": "C 75%, N 19%", "motion": "bends SCN groups"}, {"frequency_cm-1": 486, "symmetry": "Au", "relative_intensity": 0, "raman_active": false, "kinetic_energy": "C 66%, N 27%", "motion": "bends SCN groups"}, {"frequency_cm-1": 494, "symmetry": "Ag", "relative_intensity": null, "raman_active": true, "kinetic_energy": "C 66%, N 26%", "motion": "bends SCN groups"}, {"frequency_cm-1": 836, "symmetry": "Au", "relative_intensity": 0, "raman_active": false, "kinetic_energy": "N 40%, S 39%, C 21%", "motion": "stretches C–S"}, {"frequency_cm-1": 837, "symmetry": "Ag", "relative_intensity": null, "raman_active": true, "kinetic_energy": "N 40%, S 39%, C 21%", "motion": "stretches C–S"}, {"frequency_cm-1": 857, "symmetry": "Au", "relative_intensity": 0, "raman_active": false, "kinetic_energy": "N 41%, S 37%, C 22%", "motion": "stretches C–S"}, {"frequency_cm-1": 865, "symmetry": "Ag", "relative_intensity": null, "raman_active": true, "kinetic_energy": "N 41%, S 36%, C 23%", "motion": "stretches C–S"}, {"frequency_cm-1": 2093, "symmetry": "Ag", "relative_intensity": null, "raman_active": true, "kinetic_energy": "C 61%, N 39%", "motion": "stretches C–N"}, {"frequency_cm-1": 2098, "symmetry": "Au", "relative_intensity": 100, "raman_active": false, "kinetic_energy": "C 61%, N 39%", "motion": "stretches C–N"}, {"frequency_cm-1": 2110, "symmetry": "Ag", "relative_intensity": null, "raman_active": true, "kinetic_energy": "C 60%, N 40%", "motion": "stretches C–N"}, {"frequency_cm-1": 2146, "symmetry": "Au", "relative_intensity": 63, "raman_active": false, "kinetic_energy": "C 60%, N 40%", "motion": "stretches C–N"}]}, "ground_state": {"method": "r²SCAN+rVV10", "program": "dft", "energy_above_hull_meV_per_atom": 360, "magnetic_order": "none"}, "notes_on_the_results": {"notes": ["The Born charges, as means over directions and each element's atoms, are 3.61 for Sn, 1.11 for C, −1.77 for N and −1.14 for S. A line's dipole needn't follow from the mean Born charges, since their principal values run from 2.79 to 4.40 for Sn, from −0.35 to 4.27 for C, from −4.43 to −0.45 for N and from −2.49 to −0.30 for S."]}, "run_times": {"this_property": ["r²SCAN+rVV10 finite-difference Γ-point phonons with their ground state (14 atoms, 60 k-points): 2.4 min on 16 vCPUs (AMD EPYC).", "r²SCAN DFPT permittivity and Born charges with their ground state (14 atoms, 60 k-points, further k-points of its own for the field's response): 19 s on 16 vCPUs (AMD EPYC).", "Together these used 43 vCPU-minutes."]}}